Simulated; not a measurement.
{"step": "C2H2* → CHC* + H*", "face": "tetragonal MoSi₂(110)", "about": "Part of a network of reactions for the thermal atomic layer deposition of MoSi2 on itself. The slab was cut from the crystal at rev-vdW-DF2's lattice (a = 3.215, c = 7.867 Å), and is 6.8 Å thick, with its lowest 50% of atoms held and Mo and Si outermost. In rev-vdW-DF2 its surface energy is 8% above that of the lowest face that was tried, (112), at chemical potentials midway between those of the film's equilibria with its two neighbouring solids. In rev-vdW-DF2's tests of this slab with Cl, CO and an adatom, a finer k-mesh than the energies' moved an energy of adsorption by up to 0.005 eV (0.2%), a wider cell (where the site was the same) by 0.007 eV (0.3%), and more held layers by 0.04 eV (2.1%), where the percentages are of those energies' mean size. The film is taken to be this form of the crystal, though it may grow in another, or be amorphous.", "method": "Plane-wave PAW DFT in our DFT code. rev-vdW-DF2 made the structures and vibrations, from starts that learned potentials proposed, and r²SCAN+rVV10, optB88-vdW and RPBE are single points on those structures. optB88-vdW is close kin to rev-vdW-DF2, so their agreement shows little, and RPBE has no dispersion, so it binds large fragments too weakly. A star marks what is adsorbed. Each fragment is alone in its cell on a clean face, where a film that grows is crowded and rough. Energies are electronic, with no zero-point energy unless they say so. The slab is Mo28Si56, with its lowest 42 atoms held, in a cell of 1.25 nm² by 22.5 Å, with a dipole correction. Its k-mesh is 2×2 shifted for structures and 3×3 for energies, which are extrapolated from a Gaussian smearing of 0.2 eV. Each energy had a search for lower electronic states. rev-vdW-DF2's also tested for a magnet, and the other methods have spin only where it found one. Wavenumbers are with the slab held still, so by the reduced mass the stretch of a bond to one of its atoms is too low, by up to about half where that atom is much the lighter. Reactants and products are each at their lowest found, and apart, from runs that aren't among those timed here. Free molecules and solids were relaxed in rev-vdW-DF2 too, in cells and meshes of their own, and each method has one cutoff for them and the slab. Atoms count as bonded within 1.22 times the sum of their covalent radii plus 0.1 Å, and hollows of different stacking aren't told apart.", "search": "The learned potential PET-MAD began 18 scans and 40 guesses with the bonds half made, and refined the lowest, which it also tried at 24 other places. Another learned potential climbed from 32 copies of the lowest tops. DFT tried 4 of the lowest paths, and a lower one may exist. Moves between sites and conformers are taken to be faster than the step. One calculator jumped between all these structures, which is the likely cause of any warning on its trajectory's energy.", "known_errors": ["Against 15 barriers of small molecules on Ru, Rh, Ir and NiAl, derived from measurements (three are those of functionals that match molecular beams, one of them RPBE), the mean absolute error was 0.41 eV (46% of the mean size) in rev-vdW-DF2, 0.50 (55%) in r²SCAN+rVV10, 0.35 (39%) in optB88-vdW and 0.16 (18%) in RPBE. On average rev-vdW-DF2 put the 7 from the gas 0.56 eV (77%) too low, the 5 splittings on the surface 0.29 eV (31%) too low and the 3 recombinations 0.28 eV (22%) too high. In rev-vdW-DF2, 29 differences between them of over 0.2 eV (0.87 on average) were 58% off, and 86% had the right sign. So rev-vdW-DF2 missed our pass mark (0.2 eV and 25%, with differences under 50% off and 85% right in sign). RPBE met it. Trends between faces are barely tested. No measured case had a halogen, a precursor or a large ligand, or was on Mo or a silicide.", "A random 162 steps were searched again on PET-MAD alone, about three times as hard and from another seed. In rev-vdW-DF2 its top was over 0.1 eV lower (about 14% of a typical barrier) in 24, and that much higher in 11. Only 10 of the lower ones were converged saddles that lead to the products, and those were at most 0.5 eV lower.", "As a test of the program alone, VASP made r²SCAN+rVV10 single points on the same structures for 1099 steps of smaller fragments without spin. Its barriers differed from our DFT code's by a mean 0.004 eV (0.6% of their mean size), and by at most 0.03."], "outcome": "The top is a saddle that was converged on DFT's forces, with a negative curvature along its mode. DFT relaxations from its two sides gave the structures before and after it. Those could stop at 0.05 eV/Å, so either may be a shelf and no true minimum.", "top_above_the_reactants_eV": {"rev-vdW-DF2": 1.83, "r²SCAN+rVV10": 1.93, "optB88-vdW": 1.91, "RPBE": 1.96, "range": "0.13 eV, 7% of their mean size (0.10 eV without RPBE)"}, "top_above_the_free_molecule_eV": {"rev-vdW-DF2": -1.29, "r²SCAN+rVV10": -1.41, "optB88-vdW": -1.12, "RPBE": -0.44, "range": "0.97 eV, 91% of their mean size (0.29 eV without RPBE)", "signs": "agree"}, "reaction_energy_eV": {"rev-vdW-DF2": 1.05, "r²SCAN+rVV10": 1.11, "optB88-vdW": 1.11, "RPBE": 1.1, "range": "0.06 eV, 5% of their mean size (0.06 eV without RPBE)", "signs": "agree"}, "rates": {"about": "By transition-state theory, at kT/h over the highest in free energy of the top and the two sides, with no tunnelling, diffusion or count of equivalent paths. Where two fragments meet, a constant is per site, and is to be multiplied by both coverages. The adsorbate's atoms vibrate harmonically on a rigid slab, with imaginary modes and those under 50 cm⁻¹ raised to that, which understates the entropy of what is loosely bound.", "°C": [200, 300, 400], "forward": {"rev-vdW-DF2_zero_point_change_to_the_top_eV": -0.2, "rev-vdW-DF2_prefactor_over_the_top_at_300_°C_per_s": "2.3e+13", "log10_rate_constant_per_s": {"rev-vdW-DF2": [-4.1, -1.0, 1.2], "r²SCAN+rVV10": [-5.2, -1.8, 0.5], "optB88-vdW": [-4.9, -1.6, 0.7], "RPBE": [-5.5, -2.1, 0.3], "range": [1.4, 1.1, 0.9], "range_without_RPBE": [1.1, 0.8, 0.7]}}, "backward": {"rev-vdW-DF2_zero_point_change_to_the_top_eV": -0.01, "rev-vdW-DF2_prefactor_over_the_top_at_300_°C_per_s": "4.1e+12", "log10_rate_constant_per_s": {"rev-vdW-DF2": [4.3, 5.7, 6.8], "r²SCAN+rVV10": [4.0, 5.5, 6.6], "optB88-vdW": [4.2, 5.7, 6.7], "RPBE": [3.5, 5.1, 6.2], "range": [0.8, 0.6, 0.6], "range_without_RPBE": [0.3, 0.2, 0.2]}}, "from_the_gas": {"about": "Of an ideal gas that is trapped at every collision, and then either leaves or takes this step, on 15 sites a nm².", "collisions_per_site_and_s_at_10_Pa": [16000.0, 14000.0, 13000.0], "log10_chance_per_collision": {"rev-vdW-DF2": [0.0, 0.0, 0.0], "r²SCAN+rVV10": [0.0, 0.0, 0.0], "optB88-vdW": [0.0, 0.0, 0.0], "RPBE": [0.0, 0.0, -0.1], "range": [0.0, 0.0, 0.1], "range_without_RPBE": [0.0, 0.0, 0.0]}}}, "in_rev-vdW-DF2": {"apart": {"C2H2*": "C to 1 Mo and 1 Si (×2)", "CHC*": "C to 1 Mo and 2 Si (×2)", "H*": "H to 1 Mo"}, "along_the_path": {"before": {"eV_against_the_top_on_the_structures_mesh": -0.86, "parting_C3–H4_Å": 1.1, "bonded": "C to 1 Mo and 2 Si (×2)"}, "top": {"eV_against_the_top_on_the_structures_mesh": 0.0, "parting_C3–H4_Å": 1.69, "bonded": "C to 1 Mo and 1 Si; C to 1 Mo and 2 Si; H to 1 Mo"}, "after": {"eV_against_the_top_on_the_structures_mesh": -0.43, "parting_C3–H4_Å": 2.92, "bonded": "C to 1 Mo; C to 2 Mo and 2 Si; H to 1 Mo"}}, "at_the_top": {"bonds_to_the_slab_Å": {"C1–Si(s)": [2.13], "C1–Mo(s)": [2.19], "C3–Si(s)": [1.91, 1.98], "C3–Mo(s)": [2.15], "H4–Mo(s)": [1.81]}, "own_bonds_Å": {"C1–H2": 1.1, "C1–C3": 1.41}, "bader_charge_e": -1.82, "bader_charges_e": {"C1": -0.5, "H2": 0.08, "C3": -1.22, "H4": -0.17}, "work_function_eV": {"clean": 4.45, "with_it": 4.48}, "d_band_centre_of_the_bonded_atoms_when_clean_eV": -0.11, "largest_move_of_a_slab_atom_Å": 0.29, "wavenumbers_cm-1": "827i 246 272 422 453 505 527 658 995 1192 1573 3007", "structure_Å": "C1 0.00 0.00 1.56; H2 0.20 -0.61 2.45; C3 -1.29 0.18 1.01; H4 -2.75 -0.30 1.72; Si(s) -0.50 -1.29 -0.06; Mo(s) 1.15 0.96 -0.04; Si(s) -1.41 1.75 -0.07; Mo(s) -3.02 -0.53 -0.05"}}, "notes": ["No barrier was sought between the gas and its adsorbed state."], "run_times": ["a search for a fragment's poses with the learned potential PET-MAD (88 atoms): 192 s on 16 vCPUs (AMD EPYC).", "a search for a step's saddles with the learned potential PET-MAD (88 atoms): 706 s on 16 vCPUs (Intel Xeon).", "rev-vdW-DF2 search for a saddle and its ends in our DFT code, with the learned potential PET-MAD choosing the steps, 2 runs (88 atoms): 291 to 822 s each on 16 vCPUs (AMD EPYC).", "rev-vdW-DF2 relaxation of a slab in our DFT code (84 atoms): 23 s on 16 vCPUs (AMD EPYC).", "rev-vdW-DF2 single point on a slab in our DFT code, with a search for lower electronic states, 3 runs (84 to 88 atoms): 35 to 324 s each on 16 vCPUs (AMD EPYC, Intel Xeon).", "r²SCAN+rVV10 single point on a slab in our DFT code, with a search for lower electronic states, 2 runs (84 to 88 atoms): 205 to 251 s each on 16 vCPUs (Intel Xeon).", "optB88-vdW single point on a slab in our DFT code, with a search for lower electronic states, 2 runs (84 to 88 atoms): 63 to 73 s each on 16 vCPUs (Intel Xeon).", "RPBE single point on a slab in our DFT code, with a search for lower electronic states, 2 runs (84 to 88 atoms): 74 to 101 s each on 16 vCPUs (AMD EPYC, Intel Xeon).", "searches for saddles and their ends with a learned potential, and not DFT (88 atoms): 21 s on one shared H100.", "rev-vdW-DF2 force constants of an adsorbate by finite differences in our DFT code (88 atoms): 399 s on 16 vCPUs (Intel Xeon)."]}